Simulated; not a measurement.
{"formula": "YPS4", "space_group": "I4_1/acd", "property": "refractive index and optical absorption", "method": {"name": "r²SCAN by independent particles, moved to HSE06's gap, without excitons, local fields, phonons or spin–orbit coupling", "program": "dft", "known_error": "In our tests on 54 crystals with direct gaps over 1.2 eV, it missed the refractive index measured below the gap by 3% on average, while Abbe numbers were about a quarter too high, and absorption near the edge was often only half the measured."}, "notes": ["The onsets share the error of HSE06's gap. In our tests on 150 semiconductors to which it gave 1 to 4 eV, HSE06 missed the measured gap by 0.3 eV on average, and was up to about 1 eV too narrow in ionic ones.", "Coordinates of k are in the reciprocal axes of the conventional cell.", "The remaining notes are on the crystal's structure and ground state.", "The gap in r²SCAN is typically 20 to 30% too narrow, by our tests."], "caution": "The crystal's structure or ground state is in some doubt; see the notes after the results.", "structure": {"origin_choice": 2, "cell": {"a": 10.74, "c": 19.095}, "sites": [["Y", "8a", 0, 0.25, 0.375], ["Y", "8b", 0, 0.25, 0.125], ["P", "16e", 0.0377, 0, 0.25], ["S", "32g", 0.0661, 0.0043, 0.8391], ["S", "32g", 0.0882, 0.1133, 0.0034]], "relaxed_in": "r²SCAN", "starting_structure": "a measured one from the Crystallography Open Database"}, "values": {"refractive_index_at_long_wavelengths": 2.35, "electronic_permittivity": 5.54, "refractive_index_at_589_nm": 2.46, "refractive_index_at_589_nm_by_polarisation": {"across c": 2.45, "along c": 2.5}, "birefringence_at_long_wavelengths": 0.049, "birefringence_at_589_nm": 0.056, "abbe_number": 16, "onset_of_direct_absorption_at_1_per_μm_eV": 3.27, "onset_above_band_gap_eV": 0.07, "onset_of_direct_absorption_at_10_per_μm_eV": 4.12, "direct_absorption_at_589_nm_per_μm": 0, "efficiency_of_an_ideal_solar_cell_0.5_μm_thick_by_direct_absorption_percent": 2.2}, "ground_state": {"method": "r²SCAN", "program": "dft", "energy_above_hull_meV_per_atom": 0, "magnetic_order": "none"}, "notes_on_the_results": {"notes": ["Every transition is moved up by 0.65 eV, which makes the least direct gap 3.23 eV, as in HSE06. The band gap in HSE06 is 3.21 eV, and without phonons nothing is absorbed between the two.", "The transition across r²SCAN's least direct gap, at a point near k = (0.16, 0, 1), is weak: its Kane energy 2|p|²/m is 0.22 eV, as a mean over polarisations (0.00 across c and 0.66 along c). That is summed over the 2 transitions within about 0.03 eV of the lowest. The first transition at that point whose mean Kane energy is 1 eV or more lies 1.37 eV higher.", "Some polarisation reaches 1 per μm at 3.23 eV, and at 3.45 eV all of them do, a spread of 0.22 eV. By axis, it is first reached at 3.45 eV across c and 3.23 eV along c.", "Up to 10 eV, the mean ε₂, smoothed, has peaks of 8.0 at 6.1 eV and 7.3 at 7.8 eV.", "The remaining notes are on the crystal's structure and ground state.", "Only estimates put some other structures of this formula higher, so one may still be lower. They rest on stored DFT results in the DFT code's r²SCAN+rVV10, shifted by a fit to the scale of the DFT code's r²SCAN. Only the shift depends on structures that a learned potential relaxed."]}, "run_times": {"this_property": ["HSE06 single point with band energies (48 atoms, 2×2×2 k-mesh, bands at 3 k-points): 42 s on 32 vCPUs (AMD EPYC).", "r²SCAN single point with independent-particle optics, 2 runs (48 atoms, 16 k-points): 28 s (1 k-point for the optics, 131 empty bands) and 8.2 min (243 empty bands) on 16 vCPUs (AMD EPYC).", "Together these used 2.7 vCPU-hours."]}}